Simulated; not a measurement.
{"formula": "Na2CuF4", "space_group": "P2_1/c", "property": "magnetic ground state among collinear orders", "method": {"name": "r²SCAN", "program": "dft", "known_error": "On insulators without a U in our tests, it told rightly whether a magnet has a net moment or is an antiferromagnet in 124 of 135, missed measured ordered moments by 0.4 μB on average, and gave an order to 9 of 22 that really have none. Its competing phases and elements may have used any of our builds. Put on one zero, their energies agreed within 0.13 meV per atom in nine of ten, but about one magnetic run in fifty ended in another state."}, "notes": ["The moments are spins alone, and a site's is that within a sphere whose radius is about 0.4 of its atom's shortest bond.", "A label such as F1 counts that element's sites, in the structure's order.", "A crystal with this formula and space group has been made, but this one began from another, predicted structure, and needn't have the same arrangement of atoms."], "caution": "Some of these results are doubtful; see the notes after them.", "structure": {"cell": {"a": 3.298, "b": 5.506, "c": 9.745, "beta": 92.74}, "sites": [["Na", "4e", 0.2769, 0.0404, 0.3482], ["Cu", "2a", 0, 0, 0], ["F", "4e", 0.2173, 0.6728, 0.6533], ["F", "4e", 0.2255, 0.2111, 0.5719]], "relaxed_in": "r²SCAN", "starting_structure": "a calculated one from the Open Quantum Materials Database"}, "values": {"magnetic_order": "antiferromagnetic", "kind_of_order_is_decided_in_this_method": true, "net_moment_μB_per_formula_unit": 0.0, "site_moments_μB": {"Cu": [0.75, -0.75], "F1": [0.06, -0.06], "F2": [0.07, -0.07]}, "list_of_orders": [{"order": "the ground state's order (spins opposed in all of the Cu–Cu pairs at 3.30 Å, all at 5.51 Å and half at 5.60 Å)", "energy_meV_per_magnetic_atom": -0.7}, {"order": "spins opposed in all of the Cu–Cu pairs at 3.30 Å, none at 5.51 Å and none at 5.60 Å", "energy_meV_per_magnetic_atom": -0.5}, {"order": "spins opposed in all of the Cu–Cu pairs at 3.30 Å, none at 5.51 Å and half at 5.60 Å", "energy_meV_per_magnetic_atom": -0.4}, {"order": "spins opposed in all of the Cu–Cu pairs at 3.30 Å, none at 5.51 Å and all at 5.60 Å", "energy_meV_per_magnetic_atom": -0.4}, {"order": "parallel spins", "energy_meV_per_magnetic_atom": 0}]}, "ground_state": {"method": "r²SCAN", "program": "dft", "energy_above_hull_meV_per_atom": 13}, "notes_on_the_results": {"notes": ["By their coarse meshes of k-points, the list's energies can be several meV off.", "The lowest orders that were compared lie within 1 meV per magnetic atom of each other, so in this method the crystal would order only below about 10 K, if at all, unless other pairs of spins couple more strongly.", "The crystal lies 13 meV per atom above another structure of this formula, a measured one (COD 7222943) in space group P2_1/c too but with its atoms arranged differently.", "Spins are opposed in all of the Cu–Cu pairs at 3.30 Å. The spins form (110) layers 1.4 Å apart, two up and two down.", "This is the lowest state found from ten collinear starts. The list's distances and energies, per Cu, are from rougher runs with fewer k-points, on the structure relaxed from parallel spins. With the full k-points, and relaxed only where that promised a gain, this state lies 0.7 meV per Cu below parallel spins. Relaxing this order promised next to no gain, so its structure is the one to which the parallel start relaxed. The list leaves out further states, from −0.2 up.", "Without a U, the gap in r²SCAN of a compound with moments on an open d shell can be several times too narrow."]}}